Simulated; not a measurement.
{"formula": "MgZn2Se3", "space_group": "Cc", "property": "point defect", "of": {"defect": "Al on Mg's site"}, "method": {"name": "r²SCAN supercell at one k-point, searched from several starting structures in PBEsol, corrected for its size, and set against HSE06's band edges", "program": "VASP 6.6.1, with our DFT code for the band edges and the permittivity, and pydefect 0.10.1 for the correction"}, "notes": ["Charges from +1 to −1 were calculated, in a supercell of 48 atoms whose images lie 10.8 Å apart. There, at one mean-value k-point, away from Γ, VASP relaxed ten defect structures with PBEsol, and then, with r²SCAN, the best at each charge that the defect held. A relaxation stops, often at its first step in the second functional, once it is predicted to gain under 4 meV more in the first or 8 meV in the second, and that gain is counted. One that runs out of steps may have up to 50 meV left. The size correction (after Kumagai and Oba) uses a static permittivity of 8.4 to 8.5 by axis.", "The remaining notes are on the crystal's structure and ground state.", "The gap in r²SCAN is typically 20 to 30% too narrow, by our tests."], "caution": "Some of these results are doubtful; see the notes after them.", "structure": {"cell": {"a": 7.051, "b": 12.238, "c": 7.042, "beta": 109.34}, "sites": [["Mg", "4a", 0, 0.0856, 0], ["Zn", "4a", 0.0007, 0.2527, 0.5005], ["Zn", "4a", 0.0019, 0.4172, 0.0005], ["Se", "4a", 0.37, 0.411, 0.1162], ["Se", "4a", 0.3714, 0.2432, 0.629], ["Se", "4a", 0.3861, 0.0824, 0.1296]], "relaxed_in": "r²SCAN", "starting_structure": "a calculated one from the Alexandria database"}, "values": {"host_band_gap_eV": 2.78, "stable_charges": [1, 0], "transition_levels": [{"charges": "+1/0", "above_valence_band_eV": 2.75, "below_conduction_band_eV": 0.03, "kind": "shallow donor"}], "formation_energy_with_fermi_level_at_valence_band_top_eV": {"+1": -1.77, "0": 0.98}, "formation_energy_with_fermi_level_in_mid_gap_eV": -0.38, "growth_for_these_energies": {"favours_the_defect": "most", "chemical_potentials_from_elements_at_0_K_eV": {"Al": -0.07, "Mg": -1.24}, "in_equilibrium_with": ["the phases into which the crystal would decompose, in its place", "elemental Zn", "solid MgSe from the Materials Project", "solid ZnSe from the Materials Project", "solid ZnAl₂Se₄ from the Materials Project"]}}, "ground_state": {"method": "r²SCAN", "program": "our DFT code", "energy_above_hull_meV_per_atom": 13, "magnetic_order": "none"}, "notes_on_the_results": {"notes": ["Aligned by the mean electrostatic potential, HSE06's valence-band top lies 0.34 eV below r²SCAN's, and its conduction-band bottom 0.14 eV above r²SCAN's, whose gap is 2.31 eV with the supercell's settings. Unless it is said below, a deep level stays put while those edges move, so its depth changes by that edge's shift.", "The level (+1/0) is shallow: no deeper state of its electron was found by a search that began in PBEsol, and a hydrogen-like model with a calculated band mass of 0.17 free-electron masses binds it by roughly 0.032 eV.", "At a charge of +1, it has 4 Se at 2.41 to 2.44 Å, where Mg had 4 Se at 2.56 Å.", "These energies put the crystal 13 meV per atom above its competing phases of other formulas, which is within the functional's error, so it is taken as level with them, which narrows the chemical potentials' range or fixes them.", "With the Fermi level at the valence-band top, the formation energy is 4.76 eV at a charge of −1. By these runs that charge is never stable, and in a larger cell the defect may not keep it.", "With the Fermi level less than 1.77 eV above the valence-band top its energy is below zero, so it would form until it had pushed the Fermi level back.", "Only the nearest neighbours are listed, so longer bonds may be left out. HSE06 often makes so wide a gap too narrow, by a few tenths of an eV or, in the widest, by over 2 eV, so levels may lie further from one edge or both than is given, and one just inside the true gap may be missed. The edges' error also passes into the formation energies of charged states, and of those with a shallow or localised carrier."], "on_the_method": {"known_error": "Twenty donors' levels were 0.15 eV from measured ones on average, but the seven deeper than 0.1 eV were 0.4 off and the worst 1.4; formation energies were 0.5 eV off for Schottky and Frenkel pairs, nearly all in halides, and a like calculation of neutral oxygen vacancies was 0.8 eV off."}}, "run_times": {"this_property": ["Our DFT code, r²SCAN single point (12 atoms, 36 k-points): 13 s on 4 vCPUs (AMD EPYC).", "Our DFT code, HSE06 single point (12 atoms, 36 k-points): 69 s on 16 vCPUs (AMD EPYC).", "Our DFT code, r²SCAN single point with band energies (12 atoms, 4×4×4 k-mesh, bands at 4 k-points): 18 s on 4 vCPUs (AMD EPYC).", "Our DFT code, r²SCAN DFPT Γ-point phonons, permittivity and Born charges with their ground state (12 atoms, 60 k-points, 5×5×5 k-mesh for the density and further k-points of its own for the field's response): 1.8 min on 16 vCPUs (AMD EPYC).", "pydefect, finite-size charge corrections, 9 runs: 2 to 4 s each on 4 vCPUs (AMD EPYC), summing to 26 s.", "Its runs, timed or not, include those on the perfect crystal, and any on an element, but not those behind its hull of competing phases."]}}